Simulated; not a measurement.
{"formula": "Y4SnBi2", "space_group": "I-42d", "property": "Mössbauer parameters", "of": {"nucleus": "119Sn"}, "method": {"name": "r²SCAN+rVV10", "program": "dft", "known_error": "In our tests its isomer shifts missed 27 measured ones by 0.12 mm/s on average, and its splittings were typically a quarter off, and too large for tin(II)."}, "notes": ["The parameters are for atoms at rest. Velocities are for the γ ray of 23.87 keV. The splitting has the sign of eQVzz, for the excited level's tabulated quadrupole moment Q of −132 mb (Stone, IAEA, INDC(NDS)-0833, 2021).", "The hyperfine field rests on the calculated magnetic order, leaves out its orbital and dipolar parts, and isn't given as a value. At Sb in Pd₂MnSb it was 15% too large (Phys. Rev. C 13, OSTI 7362589).", "The isomer shift is against CaSnO₃ or SnO₂, from the density at the nucleus by a straight line that is fitted to the measured shifts of 27 sites. How well it ranks similar crystals hasn't been tested.", "Spin–orbit coupling is left out, which can move the gradients at and beside Sn and Bi. In our tests it moved some heavy elements' by next to nothing, and Bi's in Bi₂Se₃ by over half.", "The gradients are those of the magnetic state, whose order, uneven filling of the orbitals or slight distortion can give a site a gradient or an asymmetry that the structure's symmetry forbids.", "The remaining notes are on the crystal's structure and ground state.", "r²SCAN+rVV10 can give a metal moments that are too large, or that the real one lacks, and can choose the wrong order."], "structure": {"cell": {"a": 9.288, "c": 9.4}, "sites": [["Y", "16e", 0.0718, 0.1814, 0.2982], ["Sn", "4a", 0, 0, 0], ["Bi", "8d", 0.38, 0.25, 0.125]], "relaxed_in": "r²SCAN+rVV10", "starting_structure": "a guess, made by putting other elements into another crystal's structure, and relaxing or resizing it with learned potentials"}, "values": {"sites": {"Sn": {"isomer_shift_mm_per_s": 1.8, "quadrupole_splitting_mm_per_s": -0.52, "Vzz_1e21_V_per_m2": 6.31, "asymmetry": 0, "Vzz_axis": "along c", "contact_hyperfine_field_T": null}}}, "ground_state": {"method": "r²SCAN+rVV10", "program": "dft", "energy_above_hull_meV_per_atom": 48, "magnetic_order": "ferromagnetic"}, "notes_on_the_results": {"notes": ["At Sn the calculation gives a contact hyperfine field of −12.5 T, counted as positive along the crystal's net spin moment.", "By Löwdin's projections, Sn's valence shell holds 1.36 s and 3.36 p electrons, of which the p orbital along the axis of Vzz holds 1.10 electrons, and the two across it 1.13 each on average. These counts move charge from anions to cations, so they compare only between sites with like neighbours, and to about 0.03 electron. In our tests an imbalance of under 0.2 electron followed the gradient poorly. In a few test crystals an s electron was worth about +3.6 mm/s of shift, and a p electron −0.4."]}, "run_times": {"this_property": ["r²SCAN+rVV10 single point with electric field gradients, 2 runs (14 atoms, spin-polarised): 49 s (6×6×6 k-mesh) and 2.5 min (8×8×8 k-mesh) on 16 vCPUs.", "r²SCAN+rVV10 single point (14 atoms, 6×6×6 k-mesh, spin-polarised): 2.0 min on 16 vCPUs (Intel Xeon).", "Together these used 85 vCPU-minutes."]}}